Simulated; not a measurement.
{"formula": "TaSe2", "space_group": "R3m", "property": "Bader charges", "method": {"name": "r²SCAN+rVV10, with Bader's analysis of the density", "program": "our DFT code", "known_error": "In our tests on over 100 crystals, our DFT code's and VASP's mean charges of an element differed by 0.01 e in the median, and by about 0.3 e at most, in perchlorates, where our DFT code's match a calculation with all the electrons."}, "notes": ["Sites are numbered by element in the order of the structure's list, and are given only where an element's atoms differ by 0.05 e or more.", "A Bader charge is not an oxidation state: in a salt it's usually smaller, and in an alloy it also counts how the atoms share the space.", "Our own script averages the atoms' charges, and gives any maximum of the density on a bond between two like atoms of a non-metal or metalloid to those atoms.", "Electrons between the atoms, as in an electride, count as an atom's unless the density has a maximum there.", "The values leave out spin–orbit coupling."], "caution": "The crystal's structure or ground state is in some doubt; see the notes after the results.", "structure": {"cell": {"a": 3.469, "c": 38.142}, "sites": [["Ta", "3a", 0, 0, 0], ["Ta", "3a", 0, 0, 0.1662], ["Se", "3a", 0, 0, 0.2903], ["Se", "3a", 0, 0, 0.4561], ["Se", "3a", 0, 0, 0.543], ["Se", "3a", 0, 0, 0.7097]], "relaxed_in": "r²SCAN+rVV10", "starting_structure": "a calculated one from the Materials Project"}, "values": {"mean_charges_e": {"Ta": 1.67, "Se": -0.84}, "charges_of_unlike_sites_e": {"Ta1": 1.72, "Ta2": 1.63}, "mean_basin_volumes_Å3": {"Ta": 13.7, "Se": 26.3}}, "ground_state": {"method": "r²SCAN+rVV10", "program": "our DFT code", "energy_above_hull_meV_per_atom": 9, "magnetic_order": "ferromagnetic"}, "notes_on_the_results": {"notes": ["The remaining notes are on the crystal's structure and ground state.", "The crystal lies 9 meV per atom above another structure of this formula, a measured one (COD 2310532) in space group P6_3/mmc.", "DFT often gives a metal weak moments that the real one lacks, so this one's may not be real.", "The ground state leaves out spin–orbit coupling, which is strong on Ta, and can change or remove the moments, and with them the order and any gap."]}, "run_times": {"this_property": ["Our DFT code, r²SCAN+rVV10 single point with Bader charges (6 atoms, 720 k-points, spin-polarised): 53 s on 16 vCPUs (AMD EPYC)."]}}